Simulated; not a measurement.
{"fragment": "Ni(PF3)4", "formula": "NiP4F12", "covered_by": "CH3*, 6 in the cell, or 3.9 a nm²", "face": "NiSi(111)", "about": "Part of a network of reactions for the thermal atomic layer deposition of NiSi on itself. The slab was cut from the crystal at rev-vdW-DF2's lattice (a = 5.156, b = 3.364, c = 5.600 Å), and is 8.2 Å thick, with its lowest 57% of atoms held and Ni and Si outermost. In rev-vdW-DF2 it had the lowest surface energy, by only 1 to 3%, of 39 endings of 9 low-index faces that aren't polar, each in its smallest cell, at chemical potentials midway between those of the film's equilibria with its two neighbouring solids. In rev-vdW-DF2's tests of this slab with Cl, CO and an adatom, a finer k-mesh than the energies' moved an energy of adsorption by up to 0.01 eV (0.8%), a wider cell (where the site was the same) by 0.009 eV (0.7%), and more held layers by 0.03 eV (2.3%), where the percentages are of those energies' mean size.", "method": "Plane-wave PAW DFT in our DFT code. rev-vdW-DF2 made the structures and vibrations, from starts that learned potentials proposed, and r²SCAN+rVV10, optB88-vdW and RPBE are single points on those structures. optB88-vdW is close kin to rev-vdW-DF2, so their agreement shows little. RPBE has no dispersion, so it binds large fragments too weakly, to the slab and to each other. A star marks what is adsorbed. Energies are electronic, with no zero-point energy unless they say so. PET-MAD ran with D3 dispersion. The slab is Ni56Si64, with its lowest 68 atoms held, in a cell of 1.54 nm² by 30 Å, with a dipole correction. Its k-mesh is 2×2 shifted for structures and 3×3 shifted for energies, which are extrapolated from a Gaussian smearing of 0.2 eV. Each energy had a search for lower electronic states. rev-vdW-DF2's also tested for a magnet, and the other methods have spin only where it found one. In a bond or a structure the slab's atoms are marked (s) and the layer's (l), and z is from the slab's highest atom under the layer alone. Atoms count as bonded within 1.22 times the sum of their covalent radii plus 0.1 Å, and hollows of different stacking aren't told apart. Wavenumbers are with the slab held still, so by the reduced mass the stretch of a bond to one of its atoms is too low, by up to about half where that atom is much the lighter. The layer is held still too, so the stretch of a heavy atom's bond to one of its light atoms can be several times too low. The layer's copies are spectators, and whatever the equation names is added to them. Every structure has that same count, which stay whole on the slab but are arranged anew, and its energy is taken against the layer alone, as its own search arranged it, which needn't be the lowest way. What is added can squeeze the spectators into the rest of a small cell, which can cost more than on a wide face at this coverage. Only a metal atom that is added, bare or in a complex, may bond to spectators, and not if one of its ligands is their like. Any other bond to one counts as another species, and so as another step. Whether such a layer would form, or last at a process's temperature, isn't tested here.", "the_layer_alone_in_rev-vdW-DF2": {"copies_by_their_bonds": {"C to 1 Si": 6}}, "known_errors": ["Against 9 binding energies of H, O and small molecules on Ru, Rh and Ir, derived from measurements, the mean absolute error was 0.33 eV (29% of the mean size) in rev-vdW-DF2, 0.49 (43%) in r²SCAN+rVV10, 0.33 (29%) in optB88-vdW and 0.29 (25%) in RPBE. In rev-vdW-DF2, all of them were too strong. RPBE's error is mostly that of NH₃ and two alkanes, which it binds too weakly or not at all. In rev-vdW-DF2, 7 differences between them of over 0.2 eV (0.61 on average) were 25% off, and 100% had the right sign. So rev-vdW-DF2 missed our pass mark (0.2 eV and 25%, with differences under 50% off and 85% right in sign). Trends between faces are barely tested. No measured case had a halogen, a precursor or a large ligand, or was on Mo or a compound.", "In all 26 whole reactions that were checked against tabulated enthalpies (of metal halides, carbonyls and RuO₄), all four methods put the way from the gaseous precursor to the film too far uphill, by a mean 1.6 to 1.9 eV a molecule (47% to 57% of the mean size). Their spread doesn't show this error, and how it's shared among the steps is unknown.", "That check is of clean faces. Among spectators only two values were checked, water's binding among O on Ru and CO's barrier to burning among O on Rh (with 0.44 of a layer, against the measured 0.5), and the mean absolute error was 0.18 eV (20% of the mean size) in rev-vdW-DF2, 0.33 (37%) in r²SCAN+rVV10, 0.18 (21%) in optB88-vdW and 0.27 (30%) in RPBE. These are too few for a pass.", "A lower arrangement may exist. A fragment that is no step's reactant has seldom had such a start.", "Of 161 random states and tops on covered faces, a search twice as long from another seed found one lower by over 0.1 eV for 29 (18%), by 1.12 eV at most, and only a higher one for 25. It found one for 1 of the 2 that had none.", "In 14 random cases with no spin in the narrower cells, VASP's r²SCAN+rVV10 gave the saddles' heights over their two ends within 0.008 eV of this program's on average (1.0% of their mean size), and 0.04 eV at worst."], "search": "The learned potential PET-MAD relaxed 56 starts, and then 32 changes to the lowest. The starts brought the free molecule down onto the layer or into a hole in it, or took its poses from the clean face, so a lower form may lie behind a barrier. Another learned potential relaxed the lowest again. DFT relaxed 4 of the proposed structures.", "reaction": "Ni(PF3)4(g) → Ni(PF3)4*", "its_energy_eV": {"covered": {"rev-vdW-DF2": -0.49, "r²SCAN+rVV10": -0.58, "optB88-vdW": -0.73, "RPBE": 0.26, "range": "0.99 eV, 192% of their mean size (0.24 eV without RPBE)", "signs": "differ, but only by RPBE's"}, "clean": {"rev-vdW-DF2": -0.53, "r²SCAN+rVV10": -0.63, "optB88-vdW": -0.73, "RPBE": 0.25}}, "rise_from_the_clean_face_eV": {"rev-vdW-DF2": 0.04, "r²SCAN+rVV10": 0.06, "optB88-vdW": 0.01, "RPBE": 0.01, "range": "0.05 eV, of values near zero (0.05 eV without RPBE)", "signs": "too near zero to tell"}, "in_rev-vdW-DF2": {"bonded": "it lies clear of the slab", "bonded_on_the_clean_face": "no bond to the slab", "bonds_to_the_slab_Å": "none, and the nearest contact is 3.69 Å", "own_bonds_Å": {"Ni1–P3": 2.1, "F2–P3": 1.58, "P3–F4": 1.58, "P3–F5": 1.58, "Ni1–P7": 2.1, "F6–P7": 1.58, "P7–F8": 1.58, "P7–F9": 1.58, "Ni1–P11": 2.1, "F10–P11": 1.58, "P11–F12": 1.58, "P11–F13": 1.58, "Ni1–P15": 2.1, "F14–P15": 1.58, "P15–F16": 1.58, "P15–F17": 1.58}, "bader_charge_e": -0.07, "bader_charges_e": {"Ni1": -0.01, "F2": -0.79, "P3": 2.36, "F4": -0.81, "F5": -0.8, "F6": -0.8, "P7": 2.37, "F8": -0.81, "F9": -0.79, "F10": -0.79, "P11": 2.37, "F12": -0.79, "F13": -0.79, "F14": -0.79, "P15": 2.38, "F16": -0.79, "F17": -0.79}, "work_function_eV": {"the_layer_alone": 4.24, "with_it": 4.3}, "wavenumbers_cm-1": "10 12 17 21 23 26 28 30 34 36 50 51 59 62 66 153 154 155 188 202 203 204 205 205 312 314 315 336 338 341 354 355 359 361 362 480 483 485 498 794 799 804 814 815 817 834 836 837 842 848 897", "to_the_nearest_spectators_Å": ["F4–H(l) 2.52", "F5–H(l) 2.97", "F2–H(l) 3.09"], "structure_Å": "Ni1 0.00 0.00 5.21; F2 -2.37 2.07 4.80; P3 -1.22 1.27 4.06; F4 -2.10 0.69 2.88; F5 -0.58 2.48 3.29; F6 1.72 -2.29 3.78; P7 0.29 -1.88 4.31; F8 -0.54 -2.28 3.03; F9 0.00 -3.17 5.17; F10 2.21 1.35 7.04; P11 1.84 0.94 5.56; F12 3.19 0.19 5.21; F13 2.17 2.31 4.86; F14 -0.25 -1.22 8.14; P15 -0.96 -0.32 7.05; F16 -2.37 -1.03 7.07; F17 -1.31 0.91 7.96; H(l) -3.12 -1.49 2.12; H(l) -1.96 4.95 2.34; H(l) -3.68 3.37 2.32"}, "run_times": ["a search for a fragment's layers with the learned potential PET-MAD (200 atoms): 7,613 s on 16 vCPUs (AMD EPYC).", "anneals by molecular dynamics, and relaxations with a learned potential, and not DFT (144 atoms): 77 s on one shared H100.", "relaxations with a learned potential, and not DFT, 2 runs (144 to 161 atoms): 1 to 5 s each on one shared H100.", "rev-vdW-DF2 relaxation of a slab in our DFT code, 8 runs (144 to 161 atoms): 240 to 1,439 s each on 16 vCPUs (AMD EPYC, Intel Xeon).", "rev-vdW-DF2 single point on a slab in our DFT code, with a search for lower electronic states, 3 runs (144 atoms): 154 to 675 s each on 16 vCPUs (AMD EPYC, Intel Xeon).", "a search for a fragment's poses with the learned potential PET-MAD (137 atoms): 1,362 s on 16 vCPUs (AMD EPYC).", "a search for a fragment's poses among spectators with the learned potential PET-MAD (161 atoms): 774 s on 16 vCPUs (AMD EPYC).", "r²SCAN+rVV10 single point on a slab in our DFT code, with a search for lower electronic states, 2 runs (144 to 161 atoms): 353 to 481 s each on 16 vCPUs (AMD EPYC, Intel Xeon).", "optB88-vdW single point on a slab in our DFT code, with a search for lower electronic states, 2 runs (144 to 161 atoms): 101 to 107 s each on 16 vCPUs (AMD EPYC).", "RPBE single point on a slab in our DFT code, with a search for lower electronic states, 2 runs (144 to 161 atoms): 178 to 212 s each on 16 vCPUs (Intel Xeon).", "a run of our DFT code that needed more memory (161 atoms): 826 s on 16 vCPUs (AMD EPYC).", "rev-vdW-DF2 single point on a slab in our DFT code, with a search for lower electronic states (161 atoms): 344 s on 32 vCPUs (AMD EPYC).", "rev-vdW-DF2 force constants of an adsorbate by finite differences in our DFT code, 3 runs (161 atoms): 1,211 to 2,096 s each on 16 vCPUs (AMD EPYC, Intel Xeon)."]}